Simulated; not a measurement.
{"formula": "C10H11N3O2", "space_group": "P-1", "property": "Bader charges", "method": {"name": "r²SCAN+rVV10, with Bader's analysis of the density", "program": "our DFT code", "known_error": "In our tests on over 100 crystals, our DFT code's and VASP's mean charges of an element differed by 0.01 e in the median, and by about 0.3 e at most, in perchlorates, where our DFT code's match a calculation with all the electrons."}, "notes": ["Sites are numbered by element in the order of the structure's list, and are given only where an element's atoms differ by 0.05 e or more.", "A Bader charge is not an oxidation state: in a salt it's usually smaller, and in an alloy it also counts how the atoms share the space.", "Our own script averages the atoms' charges, and gives any maximum of the density on a bond between two like atoms of a non-metal or metalloid to those atoms."], "caution": "The crystal's structure or ground state is in some doubt; see the notes after the results.", "structure": {"cell": {"a": 4.167, "b": 11.225, "c": 11.642, "alpha": 114.96, "beta": 99.28, "gamma": 95.86}, "sites": [["C", "2i", 0.0064, 0.1808, 0.301], ["C", "2i", 0.0481, 0.216, 0.1988], ["C", "2i", 0.205, 0.1499, 0.1055], ["C", "2i", 0.2538, 0.1867, 0.0003], ["C", "2i", 0.3146, 0.717, 0.4209], ["C", "2i", 0.393, 0.7595, 0.3277], ["C", "2i", 0.397, 0.4412, 0.7837], ["C", "2i", 0.3893, 0.5921, 0.4067], ["C", "2i", 0.4689, 0.4839, 0.6916], ["C", "2i", 0.4654, 0.3204, 0.7729], ["H", "2i", 0.0505, 0.6974, 0.7995], ["H", "2i", 0.1007, 0.0942, 0.303], ["H", "2i", 0.1089, 0.8757, 0.5255], ["H", "2i", 0.1317, 0.1061, 0.9042], ["H", "2i", 0.1578, 0.2771, 0.0116], ["H", "2i", 0.3071, 0.065, 0.1071], ["H", "2i", 0.284, 0.5015, 0.8609], ["H", "2i", 0.3265, 0.5579, 0.4755], ["H", "2i", 0.4144, 0.5784, 0.6973], ["H", "2i", 0.4109, 0.2825, 0.8403], ["H", "2i", 0.5165, 0.2029, -0.0011], ["O", "2i", 0.176, 0.9503, 0.4109], ["O", "2i", 0.4362, 0.9217, 0.2568], ["N", "2i", 0.1401, 0.7474, 0.6113], ["N", "2i", 0.176, 0.7889, 0.5198], ["N", "2i", 0.333, 0.8831, 0.3316]], "relaxed_in": "r²SCAN+rVV10", "starting_structure": "a measured one from the Crystallography Open Database"}, "values": {"mean_charges_e": {"C": 0.13, "H": 0.1, "O": -0.54, "N": -0.46}, "charges_of_unlike_sites_e": {"C1": 0.63, "C2": -0.02, "C3": -0.05, "C4": -0.02, "C5": 0.52, "C6": 0.33, "C7": -0.01, "C8": 0.0, "C9": -0.03, "C10": -0.02, "H1": 0.04, "H2": 0.11, "H3": 0.51, "H4": 0.05, "H5": 0.0, "H6": 0.06, "H7": 0.05, "H8": 0.1, "H9": 0.09, "H10": 0.1, "H11": 0.03, "N1": -0.77, "N2": -0.87, "N3": 0.26}, "mean_basin_volumes_Å3": {"C": 10.3, "H": 6.2, "O": 14.7, "N": 11.1}}, "ground_state": {"method": "r²SCAN+rVV10", "program": "our DFT code", "energy_above_hull_meV_per_atom": 362, "magnetic_order": "none"}, "notes_on_the_results": {"notes": ["The basins leave out 2% of the cell, where the density is under 0.001 electrons per bohr³.", "The remaining notes are on the crystal's structure and ground state.", "Its volume ends 9% smaller than in the measured structure from which it began. The calculation leaves out thermal and zero-point expansion.", "In our tests on crystals of molecules, so narrow a gap in r²SCAN+rVV10 was typically 25 to 40% narrower than HSE06's, which may itself be too narrow."]}, "run_times": {"this_property": ["Our DFT code, r²SCAN+rVV10 single point with Bader charges (52 atoms, 90 k-points): 37 s on 16 vCPUs (Intel Xeon)."]}}